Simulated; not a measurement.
{"material": "amorphous Hf₈₃La₁₇ oxynitride with 31% N", "family": "amorphous high-κ oxides", "design": {"base": "Hf", "second": "La", "second_percent": 17, "third": null, "third_percent": 0, "fourth": null, "fourth_percent": 0, "nitrogen": 31}, "nominal_atomic_percent": {"Hf": 31.23, "La": 6.4, "N": 19.34, "O": 43.04}, "method": "One cell of this glass, which learned potentials quenched from the melt and DFT then relaxed. One cell's values scatter about the glass's. Springs kept the hot anions from pairing. So fast a quench leaves more disorder than a real glass has, and the composition may really crystallise or unmix. VASP then calculated the cells in r²SCAN+rVV10 at one k-point, without spin. A cell counts as relaxed if no force is over 0.15 eV/Å. A learned potential proposes how the ions follow a strain or a field, and directions in which it slides are pinned. That can leave one cell's modulus a fifth too high. The moduli are Voigt's averages, an upper bound. Neighbours are counted within 1.32 times the cation's usual distance to its three nearest anions, and their means are over the cations. The mean bond length averages each kind of bond's median. The formation energy is from the elements' crystals and molecules, whose runs had their own cutoff and k-meshes, with no correction. The electrons' responses are plain r²SCAN's. The spectrum is of independent electrons on a finer mesh, with the empty bands raised by HSE06's shift. Tauc's line is fitted where α is 30,000 to 200,000 per cm, and no gap is given where it ends well below the cells' lowest transitions. The index is at 633 nm, from ε∞ in a finite field, with that spectrum's dispersion.", "check_against_measurements": {"summary": "Against measurements on dense films and bulk glasses of oxides and oxynitrides, this method's mean error, and its root-mean-square error in a change, were: density 1% low and 5% (45 cases); Young's modulus 18% low and 21% (29 cases); index 1% high and 3% (34 cases); dielectric constant κ 3% low and 37% (76 cases); Tauc gap 13% low and 23% (31 cases, and 1 with no value). Over amorphous materials of all sorts, they were 1% high and 2% for 50 bond lengths, and 1% high and 13% for 53 coordination numbers. No formation energy or thermal conductivity was compared.", "properties": {"density": {"bar": "met", "least_change_taken_as_resolved": "12%"}, "Young's modulus": {"bar": "missed, with an error in a change of 21% (23% among films), against a bar of 11% and 64% for predicting no change", "least_change_taken_as_resolved": "26%"}, "refractive index": {"bar": "missed, with an error in a change of 4.1% among films, against a bar of 3.5% and 19% for predicting no change", "least_change_taken_as_resolved": "7%"}, "dielectric constant κ": {"bar": "missed, with an error in a change of 37% (45% among films), against a bar of 15% and 90% for predicting no change", "least_change_taken_as_resolved": "57%"}, "Tauc gap": {"bar": "missed, with an error in a change of 23%, against a bar of 9% and 39% for predicting no change", "least_change_taken_as_resolved": "26%"}, "mean bond length": {"bar": "missed, with an error in a change of 2.7% among films, against a bar of 2% and 22% for predicting no change", "least_change_taken_as_resolved": "4%"}, "mean coordination number": {"bar": "missed, with an error in a change of 13% (15% among films), against a bar of 10% and 69% for predicting no change", "least_change_taken_as_resolved": "17%"}}}, "atoms_in_the_cell": {"Hf": 32, "La": 6, "N": 20, "O": 43}, "density_g_per_cm3": 9.615, "youngs_modulus_gpa": 177.462, "mean_coordination": 6.395, "mean_bond_length_angstrom": 2.225, "formation_energy_ev_per_atom": -3.087, "static_dielectric_constant": 26.414, "refractive_index": 2.387, "tauc_gap_ev": 3.247, "bulk_modulus_gpa": 138.73, "shear_modulus_gpa": 68.955, "electronic_dielectric_constant": 5.394, "hse06_gap_between_levels_at_gamma_ev": 3.502, "failures": [], "structure_from_the_learned_potential": {"cubic_cell_side_angstrom": 10.922, "positions_angstrom": {"Hf": [[10.133, 4.087, 2.371], [10.462, 1.418, 9.861], [3.574, 8.865, 3.86], [3.072, 6.893, 9.417], [6.888, 2.22, 5.026], [9.216, 7.344, 2.871], [1.455, 3.844, 7.268], [6.554, 6.3, 8.792], [6.818, 1.742, 9.666], [10.821, 6.483, 8.424], [5.551, 1.116, 2.21], [9.531, 0.558, 6.483], [3.277, 10.129, 0.592], [1.784, 1.823, 1.261], [7.135, 4.107, 1.427], [0.45, 9.74, 3.422], [8.715, 4.305, 8.658], [9.231, 0.92, 2.536], [4.991, 3.851, 7.328], [4.482, 7.553, 6.289], [0.107, 9.311, 10.842], [4.152, 0.834, 6.038], [3.001, 1.645, 9.105], [1.17, 4.443, 10.512], [4.635, 4.069, 10.734], [1.18, 1.56, 4.345], [8.816, 6.581, 10.798], [9.768, 3.705, 5.509], [1.412, 6.996, 1.716], [0.738, 6.531, 5.291], [7.835, 9.624, 0.257], [8.55, 7.994, 6.887]], "La": [[3.538, 4.17, 3.864], [1.479, 9.523, 7.2], [7.022, 9.594, 4.185], [6.717, 5.679, 5.155], [5.294, 7.269, 1.371], [5.111, 9.693, 8.738]], "N": [[1.481, 0.273, 10.624], [6.972, 4.657, 7.521], [6.934, 10.71, 9.816], [3.202, 2.835, 7.356], [2.84, 3.12, 10.875], [8.682, 6.694, 8.543], [5.202, 4.9, 1.633], [3.194, 0.111, 7.692], [0.409, 0.624, 2.558], [4.636, 5.563, 9.268], [3.924, 8.477, 10.564], [10.356, 7.677, 1.141], [1.71, 5.414, 8.622], [10.206, 5.258, 10.071], [7.372, 4.921, 10.39], [8.727, 2.342, 9.341], [6.377, 7.657, 7.147], [10.687, 7.688, 6.683], [10.292, 4.771, 7.158], [8.602, 5.548, 1.976]], "O": [[2.446, 7.752, 5.361], [3.559, 1.003, 1.853], [0.379, 7.6, 3.59], [7.991, 3.933, 4.572], [3.374, 8.131, 7.838], [9.597, 0.01, 0.434], [0.09, 2.82, 0.561], [8.553, 2.306, 6.451], [0.941, 2.676, 8.981], [5.361, 3.594, 5.27], [6.285, 2.747, 3.014], [5.599, 0.675, 4.243], [1.811, 4.832, 5.461], [8.273, 9.948, 6.571], [6.083, 2.402, 0.519], [7.502, 8.209, 2.083], [1.599, 9.141, 1.608], [10.515, 0.165, 8.197], [1.735, 2.995, 2.944], [6.884, 7.763, 10.46], [0.35, 2.326, 6.103], [0.992, 8.152, 9.393], [8.689, 2.71, 1.732], [5.866, 1.603, 6.802], [5.262, 7.591, 4.282], [5.088, 2.734, 9.133], [8.337, 7.477, 4.892], [2.435, 6.068, 0.234], [9.265, 8.746, 10.055], [0.751, 5.105, 1.663], [3.084, 7.146, 2.806], [9.386, 9.603, 3.203], [0.048, 10.728, 5.291], [4.257, 0.399, 10.229], [2.262, 10.355, 4.249], [8.316, 0.786, 4.381], [3.084, 1.964, 4.787], [4.426, 5.594, 6.259], [4.624, 9.608, 2.258], [10.233, 2.57, 3.78], [4.526, 9.651, 5.607], [7.279, 0.048, 1.91], [10.312, 5.29, 4.166]]}}, "structure_relaxed_by_dft": {"cubic_cell_side_angstrom": 10.907, "positions_angstrom": {"Hf": [[10.104, 4.075, 2.322], [10.347, 1.443, 9.852], [3.643, 8.977, 3.855], [3.011, 6.967, 9.406], [6.955, 2.213, 4.891], [9.259, 7.276, 2.859], [1.414, 3.799, 7.27], [6.561, 6.412, 8.815], [6.645, 1.651, 9.444], [10.787, 6.451, 8.365], [5.553, 1.109, 2.149], [9.541, 0.601, 6.485], [3.28, 10.156, 0.558], [1.754, 1.834, 1.29], [7.104, 4.1, 1.346], [0.466, 9.694, 3.387], [8.619, 4.273, 8.613], [9.248, 0.914, 2.516], [4.846, 4.114, 7.506], [4.476, 7.553, 6.218], [0.126, 9.32, 10.785], [4.269, 1.032, 6.245], [2.934, 1.637, 9.147], [1.139, 4.441, 10.5], [4.522, 4.155, 10.757], [1.2, 1.52, 4.368], [8.832, 6.573, 10.788], [9.755, 3.706, 5.449], [1.47, 7.003, 1.677], [0.781, 6.496, 5.247], [7.859, 9.596, 0.327], [8.573, 7.997, 6.842]], "La": [[3.676, 3.968, 3.942], [1.515, 9.526, 7.118], [7.072, 9.584, 4.168], [6.75, 5.697, 5.144], [5.296, 7.302, 1.414], [5.184, 9.728, 8.628]], "N": [[1.508, 0.303, 10.595], [6.888, 4.69, 7.495], [6.861, 10.669, 9.978], [3.186, 2.816, 7.361], [2.776, 3.122, 10.875], [8.659, 6.713, 8.504], [5.189, 4.937, 1.657], [3.137, 0.139, 7.686], [0.427, 0.612, 2.552], [4.599, 5.615, 9.143], [3.906, 8.471, 10.562], [10.376, 7.659, 1.117], [1.69, 5.394, 8.605], [10.153, 5.224, 10.029], [7.319, 4.929, 10.342], [8.608, 2.301, 9.276], [6.378, 7.653, 7.08], [10.698, 7.665, 6.628], [10.251, 4.766, 7.105], [8.592, 5.528, 1.917]], "O": [[2.475, 7.723, 5.317], [3.557, 1.041, 1.842], [0.44, 7.556, 3.536], [7.97, 3.933, 4.448], [3.407, 8.117, 7.796], [9.611, 0.017, 0.439], [0.033, 2.819, 0.597], [8.497, 2.354, 6.396], [0.865, 2.692, 8.985], [5.336, 3.057, 5.719], [6.095, 2.812, 3.066], [5.674, 0.67, 4.29], [1.785, 4.757, 5.439], [8.312, 9.941, 6.532], [6.015, 2.395, 0.504], [7.537, 8.18, 2.077], [1.568, 9.151, 1.53], [10.5, 0.175, 8.208], [1.781, 2.985, 2.986], [6.879, 7.76, 10.44], [0.3, 2.294, 6.099], [1.019, 8.111, 9.357], [8.608, 2.692, 1.767], [5.921, 1.007, 7.515], [5.321, 7.647, 4.234], [4.971, 2.887, 9.187], [8.336, 7.44, 4.86], [2.533, 5.979, 0.231], [9.268, 8.723, 10.049], [0.736, 5.129, 1.637], [3.127, 7.307, 2.74], [9.402, 9.57, 3.188], [0.05, 10.709, 5.285], [4.271, 0.443, 10.182], [2.232, 10.34, 4.217], [8.392, 0.779, 4.392], [3.101, 1.876, 4.814], [4.474, 5.537, 5.959], [4.674, 9.719, 2.237], [10.254, 2.574, 3.742], [4.501, 9.645, 5.647], [7.313, 0.056, 1.974], [10.266, 5.319, 4.116]]}}, "run_times": ["melt and quench on the learned potential PET-MAD-S 1.6 (with VASP's single points, to correct its pressure), 6 runs (101 atoms): 7,270 to 12,261 s each on 4 vCPUs (AMD EPYC).", "r²SCAN+rVV10 relaxation in VASP, 6 runs (101 atoms): 963 to 2,124 s each on 16 vCPUs (AMD EPYC).", "r²SCAN response to a field in VASP, 4 runs (101 atoms): 2,807 to 7,170 s each on 16 vCPUs (AMD EPYC).", "r²SCAN+rVV10 force constants in VASP, 4 runs (101 atoms): 1,090 to 1,402 s each on 16 vCPUs (AMD EPYC).", "r²SCAN+rVV10 elastic constants in VASP, 6 runs (101 atoms): 1,760 to 4,126 s each on 16 vCPUs (AMD EPYC, Intel Xeon).", "HSE06 levels in VASP, 4 runs (101 atoms): 339 to 623 s each on 16 vCPUs (AMD EPYC, Intel Xeon).", "r²SCAN optical spectrum in VASP, 4 runs (101 atoms): 1,277 to 1,384 s each on 16 vCPUs (AMD EPYC)."]}